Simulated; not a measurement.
{"formula": "NiRhPt14", "space_group": "Amm2", "property": "magnetic ground state among collinear orders", "method": {"name": "r²SCAN", "program": "dft", "known_error": "On metals of V to Ni other than oxides and halides in our tests, it told rightly whether a magnet has a net moment or is an antiferromagnet in 82 of 96, made strong magnets' net moments 14% too large on average, and gave moments to 13 of 22 that have no magnetic order. Its competing phases and elements may have used any of our builds. Put on one zero, their energies agreed within 0.13 meV per atom in nine of ten, but about one magnetic run in fifty ended in another state."}, "notes": ["The moments are spins alone, and a site's is that within a sphere whose radius is about 0.4 of its atom's shortest bond.", "A label such as Pt1 counts that element's sites, in the structure's order.", "The values with spin–orbit coupling rest on a further run, with no atom moved and the spins started along c. All the others leave it out.", "Moments that are too large can reverse the polarisation's sign, as they do in iron.", "In our tests r²SCAN made most magnetic metals' net moments too large, a few by over half. A weak moment can be several times too large, and even a large one may not be real.", "The magnetic orders were compared without spin–orbit coupling, which is strong on Rh, and can change which is lowest."], "caution": "Some of these results are doubtful; see the notes after them.", "values": {"magnetic_order": "ferromagnetic", "kind_of_order_is_decided_in_this_method": true, "net_moment_μB_per_formula_unit": 6.56, "magnetisation_T": 0.32, "site_moments_μB": {"Ni": 1.2, "Rh": 1.02, "Pt1": 0.25, "Pt2": 0.34, "Pt3": 0.3, "Pt4": 0.36, "Pt5": 0.35, "Pt6": 0.29, "Pt7": 0.34}, "spin_polarisation_at_fermi_level_percent": -9, "with_spin_orbit": {"sizes_of_spin_moments_μB": {"Ni": 1.16, "Rh": 0.79, "Pt": 0.2}, "net_spin_moment_μB_per_formula_unit": 4.52}, "without_it_on_the_same_k_points": {"sizes_of_spin_moments_μB": {"Ni": 1.2, "Rh": 0.98, "Pt": 0.31}, "net_spin_moment_μB_per_formula_unit": 6.33}, "list_of_orders": [{"order": "parallel spins", "energy_meV_per_magnetic_atom": 0}, {"order": "spins opposed in none of the Ni–Rh pairs at 2.75 Å, none at 4.76 Å and all of the Ni–Ni pairs at 9.17 Å", "energy_meV_per_magnetic_atom": 28}, {"order": "spins opposed in none of the Ni–Rh pairs at 2.75 Å, all at 4.76 Å and none of the Ni–Ni pairs at 9.17 Å", "energy_meV_per_magnetic_atom": 34}]}, "structure": {"cell": {"a": 9.168, "b": 5.504, "c": 9.554}, "sites": [["Ni", "2a", 0, 0, 0], ["Rh", "2a", 0, 0, 0.4976], ["Pt", "2b", 0.5, 0, 0.1627], ["Pt", "2b", 0.5, 0, 0.6628], ["Pt", "4c", 0.2451, 0, 0.8324], ["Pt", "4c", 0.247, 0, 0.3318], ["Pt", "4d", 0, 0.249, 0.2483], ["Pt", "4e", 0.5, 0.2495, 0.9131], ["Pt", "8f", 0.2428, 0.2491, 0.0801]], "relaxed_in": "r²SCAN", "starting_structure": "a calculated one from the Alexandria database"}, "ground_state": {"method": "r²SCAN", "program": "dft", "energy_above_hull_meV_per_atom": 40}, "notes_on_the_results": {"notes": ["By their coarse meshes of k-points, the list's energies can be several meV off.", "The polarisation is averaged over about 0.1 eV, and is negative since it favours the minority spin.", "This is the lowest state found from 17 collinear starts. The list's distances and energies, per Ni or Rh atom, are from rougher runs with fewer k-points, on the structure relaxed from parallel spins. With the two compared states relaxed and with the full k-points, the best other state lies 17.9 meV per Ni or Rh atom higher. The list leaves out further states, from +40 up."]}}